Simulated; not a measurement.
{"formula": "NaBa3Eu3Si6O20", "space_group": "Ama2", "property": "electric field gradients and quadrupole couplings", "method": {"name": "r²SCAN", "program": "dft", "known_error": "In our tests on 74 crystals, none a known magnet or with a U, 83 quadrupole couplings lay typically 10% from the measured ones, but small ones can be far off, and in four salts with nearly degenerate d orbitals Fe's Mössbauer splittings were mostly 1.6 to 3 times too large."}, "notes": ["The gradients are for atoms at rest. Vzz is the tensor's principal value of largest size. A coupling is the size of eQVzz/h, for the isotope's tabulated quadrupole moment Q (Stone, IAEA, INDC(NDS)-0833, 2021). A site's number counts its element's sites in the structure's order.", "Spin–orbit coupling is left out, which can move the gradients at and beside Eu. In our tests it moved some heavy elements' by next to nothing, and Bi's in Bi₂Se₃ by over half.", "The gradients are those of the magnetic state, whose order, uneven filling of the orbitals or slight distortion can give a site a gradient or an asymmetry that the structure's symmetry forbids. Where it makes a site's atoms differ, the largest is given. An NQR line leaves out the hyperfine field of that order, which would split it.", "The remaining notes are on the crystal's structure and ground state.", "r²SCAN puts Eu's filled 4f levels too high, which narrows the gap of a compound of divalent Eu or closes it, and its volume can be 5% too small. It also binds trivalent Eu too weakly, by about 0.6 eV for each Eu atom beyond its usual error, in our test against measurement.", "Beside the open 4f shell of trivalent Ce, Eu or Yb, the gap in r²SCAN usually opens at the 4f levels, and was 4 to 8 times too narrow in our tests on five oxides.", "r²SCAN can choose the wrong magnetic order, or give one to a crystal that really has none."], "caution": "Some of these results are doubtful; see the notes after them.", "values": {"sites": {"Na": {"Vzz_1e21_V_per_m2": -0.73, "asymmetry": 0.49, "Vzz_axis": "along b", "isotope": "23Na", "quadrupole_coupling_size_MHz": 1.83, "highest_NQR_line_MHz": 0.95}, "Ba1": {"Vzz_1e21_V_per_m2": 3.45, "asymmetry": 0.69, "isotope": "137Ba", "quadrupole_coupling_size_MHz": 19.7, "highest_NQR_line_MHz": 10.6}, "Ba2": {"Vzz_1e21_V_per_m2": 11.0, "asymmetry": 0.5, "isotope": "137Ba", "quadrupole_coupling_size_MHz": 62.9, "highest_NQR_line_MHz": 32.7}, "Eu1": {"Vzz_1e21_V_per_m2": null}, "Eu2": {"Vzz_1e21_V_per_m2": null}, "Si1": {"Vzz_1e21_V_per_m2": -3.62, "asymmetry": 0.17}, "Si2": {"Vzz_1e21_V_per_m2": 3.99, "asymmetry": 0.81}, "Si3": {"Vzz_1e21_V_per_m2": -2.07, "asymmetry": 0.98}, "Si4": {"Vzz_1e21_V_per_m2": -2.6, "asymmetry": 0.79}, "O1": {"Vzz_1e21_V_per_m2": 8.61, "asymmetry": 0.16, "isotope": "17O", "quadrupole_coupling_size_MHz": 5.33, "highest_NQR_line_MHz": 1.59}, "O2": {"Vzz_1e21_V_per_m2": 4.52, "asymmetry": 0.07, "isotope": "17O", "quadrupole_coupling_size_MHz": 2.8, "highest_NQR_line_MHz": 0.838}, "O3": {"Vzz_1e21_V_per_m2": 7.27, "asymmetry": 0.29, "isotope": "17O", "quadrupole_coupling_size_MHz": 4.5, "highest_NQR_line_MHz": 1.33}, "O4": {"Vzz_1e21_V_per_m2": 4.24, "asymmetry": 0.21, "isotope": "17O", "quadrupole_coupling_size_MHz": 2.63, "highest_NQR_line_MHz": 0.781}, "O5": {"Vzz_1e21_V_per_m2": 3.36, "asymmetry": 0.14, "isotope": "17O", "quadrupole_coupling_size_MHz": 2.08, "highest_NQR_line_MHz": 0.622}, "O6": {"Vzz_1e21_V_per_m2": 3.05, "asymmetry": 0.56, "isotope": "17O", "quadrupole_coupling_size_MHz": 1.89, "highest_NQR_line_MHz": 0.536}, "O7": {"Vzz_1e21_V_per_m2": 3.91, "asymmetry": 0.1, "isotope": "17O", "quadrupole_coupling_size_MHz": 2.42, "highest_NQR_line_MHz": 0.725}, "O8": {"Vzz_1e21_V_per_m2": 3.52, "asymmetry": 0.58, "isotope": "17O", "quadrupole_coupling_size_MHz": 2.18, "highest_NQR_line_MHz": 0.618}, "O9": {"Vzz_1e21_V_per_m2": 3.63, "asymmetry": 0.12, "isotope": "17O", "quadrupole_coupling_size_MHz": 2.24, "highest_NQR_line_MHz": 0.672}, "O10": {"Vzz_1e21_V_per_m2": 3.0, "asymmetry": 0.24, "isotope": "17O", "quadrupole_coupling_size_MHz": 1.86, "highest_NQR_line_MHz": 0.552}, "O11": {"Vzz_1e21_V_per_m2": 4.23, "asymmetry": 0.12, "isotope": "17O", "quadrupole_coupling_size_MHz": 2.62, "highest_NQR_line_MHz": 0.783}, "O12": {"Vzz_1e21_V_per_m2": 7.0, "asymmetry": 0.48, "isotope": "17O", "quadrupole_coupling_size_MHz": 4.33, "highest_NQR_line_MHz": 1.25}}}, "structure": {"cell": {"a": 14.785, "b": 23.981, "c": 5.559}, "sites": [["Na", "4b", 0.25, 0.1121, -0.0034], ["Ba", "4b", 0.25, 0.4186, 0.073], ["Ba", "8c", 0.1133, 0.2564, 0.0696], ["Eu", "4a", 0, 0, 0.6482], ["Eu", "8c", 0.0321, 0.3894, 0.6422], ["Si", "4b", 0.25, 0.1891, 0.5465], ["Si", "4b", 0.25, 0.3194, 0.6042], ["Si", "8c", 0.057, 0.151, 0.6033], ["Si", "8c", 0.1401, 0.5007, 0.5855], ["O", "4b", 0.25, 0.0147, 0.0831], ["O", "4b", 0.25, 0.19, 0.2617], ["O", "4b", 0.25, 0.251, 0.6766], ["O", "4b", 0.25, 0.3235, 0.3161], ["O", "8c", 0.0018, 0.1728, 0.8363], ["O", "8c", 0.0318, 0.1891, 0.3714], ["O", "8c", 0.0327, 0.0887, 0.5161], ["O", "8c", 0.0863, 0.0557, 0], ["O", "8c", 0.1106, 0.4741, 0.8412], ["O", "8c", 0.1164, 0.4528, 0.3842], ["O", "8c", 0.1625, 0.3445, 0.745], ["O", "8c", 0.1651, 0.157, 0.6752]], "relaxed_in": "r²SCAN", "starting_structure": "a measured one from the Crystallography Open Database"}, "ground_state": {"method": "r²SCAN", "program": "dft", "energy_above_hull_meV_per_atom": 0, "magnetic_order": "ferromagnetic", "kind_of_order_is_decided_in_this_method": false}, "notes_on_the_results": {"notes": ["In 10²¹ V/m², Vzz comes out as −19.9 (asymmetry 0.05) at Eu1 and +7.63 (asymmetry 0.81) at Eu2. That isn't given as a value, since the f shell isn't half full, and this calculation can't be relied on for which of its orbitals are filled.", "Where the asymmetry is near 1, Vzz's sign and axis say little.", "The remaining notes are on the crystal's structure and ground state.", "Its Eu has a moment of about 6 μB, which marks it as trivalent, or nearly so. The real trivalent ion has no moment in its ground state, since its orbital moment, which is left out here, cancels its spin. r²SCAN also puts its one empty majority-spin 4f level at or just above the Fermi level, which closes any real gap or makes it far too narrow.", "The magnetic order is undecided, since the lowest states are too close to rank with confidence."]}, "run_times": {"this_property": ["r²SCAN single point with electric field gradients (66 atoms, 40 k-points, spin-polarised): 6.9 min on 16 vCPUs (AMD EPYC)."]}}